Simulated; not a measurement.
{"formula": "Tl2NbBr2Cl4", "space_group": "C2/m", "property": "band gap", "method": {"name": "HSE06, without phonons or spin–orbit coupling", "program": "dft", "known_error": "In our one test on a magnet of a 4d or 5d metal HSE06's gap was about 2 eV wider than the measured one, and in 44 magnetic insulators of 3d metals it missed by 0.7 eV on average."}, "notes": ["Whether the gap is direct is judged in the zone of the magnetic cell, which is twice as large as the crystal's primitive cell and folds its bands.", "Spin–orbit coupling, which is left out, may narrow this gap.", "In our tests on 202 insulators with thallium, it took 0.15 eV off the gap in the median, and up to 1.0.", "An atomic sphere holds only a third to three quarters of a 4d or 5d ion's spin.", "The remaining notes are on the crystal's structure and ground state.", "r²SCAN+rVV10 can choose the wrong magnetic order, or give one to a crystal that really has none."], "structure": {"cell": {"a": 9.211, "b": 10.361, "c": 6.943, "beta": 130.82}, "sites": [["Tl", "4g", 0, 0.2641, 0], ["Nb", "2c", 0, 0, 0.5], ["Br", "4i", 0.2136, 0, 0.992], ["Cl", "4h", 0, 0.2357, 0.5], ["Cl", "4i", 0.2794, 0, 0.5491]], "relaxed_in": "r²SCAN+rVV10", "starting_structure": "a calculated one, made by putting other elements into a structure from the Materials Project or the Crystallography Open Database and relaxing it with the learned potential PET-OMat"}, "values": {"band_gap_eV": 1.46, "gap_type": "indirect", "least_direct_gap_eV": 1.6, "band_gap_with_spin_orbit_eV": null, "sizes_of_the_largest_moments_within_atomic_spheres_μB": {"Nb": 0.62}}, "ground_state": {"method": "r²SCAN+rVV10", "program": "dft", "energy_above_hull_meV_per_atom": 0, "band_gap_eV": 0.4, "band_gap_with_spin_orbit_eV": 0.39, "magnetic_order": "antiferromagnetic"}, "notes_on_the_results": {"notes": ["HSE06 with spin–orbit coupling isn't set up here for magnets. The change that the coupling makes in r²SCAN+rVV10 would leave a gap of 1.45 eV, but what it does to this partly filled shell there needn't hold in HSE06."]}, "run_times": {"this_property": ["HSE06 single point with band energies (18 atoms, 16 k-points, bands at 5 k-points, spin-polarised): 1.8 min on 16 vCPUs (Intel Xeon)."]}}